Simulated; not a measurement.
{"formula": "Ba2HoTaO6", "space_group": "I4/m", "property": "effective masses", "method": {"name": "r²SCAN without spin–orbit coupling or phonons, as the bare bands' conductivity masses, averaged over each edge's carriers at 300 K", "program": "Our DFT code and BoltzTraP2 26.3.1", "known_error": "We have no test with 4f electrons in the core, and in our tests against HSE06 with spin–orbit coupling, r²SCAN's mean masses were 8% off for the electrons of 12 semiconductors and 13% off for the holes of nine, which were mostly too light."}, "notes": ["A carrier's mass is the harmonic mean over directions.", "The distance to the next band is the least at one k-point, among the states within 0.1 eV of the edge.", "Spin–orbit coupling on its heavy atoms can change the masses markedly.", "Real 4f levels, which are left out, can lie within the gap, and then take the place of a band edge.", "The remaining notes are on the crystal's structure and ground state.", "Ho is calculated as trivalent, with its 4f electrons held in the core, so their moment and levels are left out. Its PAW file is pslibrary's, regenerated with an added f projector that was set by agreement with VASP.", "The gap in r²SCAN is usually too narrow, but the 4f levels that are left out, above all Pr's and Tb's, can really lie inside a wide gap, and make the real one narrower still.", "With spin–orbit coupling a gap in r²SCAN is usually too narrow, so it needn't be nearer the real one than the gap without.", "The ground state's values with spin–orbit coupling are our DFT code's without it, plus the changes that VASP finds in r²SCAN, since our DFT code can't add it with our PAW files that hold 4f electrons in the core."], "caution": "The crystal's structure or ground state is in some doubt; see the notes after the results.", "structure": {"cell": {"a": 5.954, "c": 8.454}, "sites": [["Ba", "4d", 0, 0.5, 0.25], ["Ho", "2a", 0, 0, 0], ["Ta", "2b", 0, 0, 0.5], ["O", "4e", 0, 0, 0.2638], ["O", "8h", 0.2423, 0.2856, 0]], "relaxed_in": "r²SCAN", "starting_structure": "a calculated one from the Materials Project"}, "values": {"electron_mass_mₑ": 0.68, "electron_masses_by_direction_mₑ": {"in the ab plane": 0.84, "along c": 0.5}, "electron_density_of_states_mass_mₑ": 2.2, "effective_density_of_conduction_states_at_300_K_per_cm3": 7.9e+19, "conduction_bottom_at": "Γ", "distance_to_the_next_conduction_band_eV": 0.0, "hole_mass_mₑ": 2.5, "hole_masses_by_direction_mₑ": {"in the ab plane": 2.9, "along c": 2.0}, "hole_density_of_states_mass_mₑ": 10, "effective_density_of_valence_states_at_300_K_per_cm3": 7.9e+20, "valence_top_at": "Γ", "distance_to_the_next_valence_band_eV": 0.0}, "ground_state": {"method": "r²SCAN", "program": "our DFT code", "energy_above_hull_meV_per_atom": 0, "magnetic_order_without_4f_moments": "none"}, "notes_on_the_results": {"notes": ["Two bands meet at the conduction bottom.", "Two bands meet at the valence top.", "The remaining notes are on the crystal's structure and ground state.", "The ground state's band edges weren't searched for again with spin–orbit coupling, so its gap with that may be too wide."]}, "run_times": {"this_property": ["Our DFT code, r²SCAN single point with band energies, 2 runs (10 atoms, 4×4×4 k-mesh): 6 s (bands at 1 k-point) and 10 s (bands at 52 k-points) on 4 vCPUs (AMD EPYC).", "Our DFT code, r²SCAN single point with band energies, 5 runs (10 atoms, 4×4×4 k-mesh): from 8 s (bands at 255 k-points) to 15 s (bands at 320 k-points) on 16 vCPUs (AMD EPYC), summing to 55 s.", "BoltzTraP2, band interpolation and Boltzmann transport (10 atoms, 9 bands, 797 irreducible k-points): 55 s on 4 vCPUs (Intel Xeon).", "Together these used 19 vCPU-minutes."]}}